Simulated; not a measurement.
{"formula": "ZrFeGe3", "space_group": "Pbcm", "property": "altermagnetism and spin splitting", "method": {"name": "r²SCAN", "program": "dft", "known_error": "Its classing of a given order agreed with a second analysis for all 137 antiferromagnets in our tests, so it is as sure as the calculated order and structure."}, "notes": ["These values belong to the calculated collinear order, which may well not be the real one, and another order would have others.", "The remaining notes are on the crystal's structure and ground state.", "r²SCAN puts the magnetic metals Cr, Fe and Co too low in energy beside many of their compounds, so one that has been made can seem unstable, most of all where that element is among its competing phases.", "r²SCAN can give a metal moments that are too large, or that the real one lacks, and can choose the wrong order."], "caution": "The crystal's structure or ground state is in some doubt; see the notes after the results.", "structure": {"cell": {"a": 11.652, "b": 5.369, "c": 5.327}, "sites": [["Zr", "4d", 0.1879, -0.0009, 0.25], ["Fe", "4c", 0.4044, 0.25, 0], ["Ge", "4c", 0.0008, 0.25, 0], ["Ge", "4d", 0.268, 0.5076, 0.25], ["Ge", "4d", 0.4266, 0.8666, 0.25]], "relaxed_in": "r²SCAN", "starting_structure": "a calculated one from the Alexandria database"}, "values": {"is_altermagnet": false, "largest_spin_moment_within_a_sphere_μB": 2.41, "best_other_order_less_best_altermagnet_meV_per_magnetic_atom": -129}, "ground_state": {"method": "r²SCAN", "program": "dft", "energy_above_hull_meV_per_atom": 69, "magnetic_order": "antiferromagnetic"}, "notes_on_the_results": {"notes": ["In the calculated order, spins are parallel out to 2.66 Å, and opposed in half of the Fe–Fe pairs at 3.49 Å and in half at 4.39 Å. The real crystal's pattern can be another.", "It isn't an altermagnet, since a translation takes one spin's atoms to the other's, which makes the two spins' bands the same at every k-point. Of the orders that were searched, the best altermagnet lies 129 meV per Fe higher. That compares the best order of each sort on the structure and k-points of the search's rougher runs, and so leaves out what each gains by relaxing.", "The remaining notes are on the crystal's structure and ground state.", "In its magnetic order, a distortion strains the crystal by up to 0.5% and shifts atoms by up to 0.06 Å, which is averaged out in the structure that is given."]}}